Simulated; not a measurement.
{"material": "amorphous Al₀.₇Si₀.₃O₁.₆₅ on Si", "family": "amorphous insulators on silicon, germanium and other cubic channels", "design": {"channel": "Si", "host": "Al", "guest": "Si", "share": 0.3, "nitrogen": 0}, "what": "band alignment of amorphous Al₀.₇Si₀.₃O₁.₆₅ and Si(001), as the mean of 10 stacks", "method": "A stack is periodic, with two abrupt interfaces on Si(001), and has no native oxide, interlayer or hydrogen. No fixed charge is added. The insulator has just enough extra anions to take the electrons of the faces' cut bonds. The insulator was melted and quenched between the faces by the learned potential PET-MAD, with every mass set to 25 u, under restraints that keep the channel whole, its back bonds free of anions, the anions apart and the film unpolarised. Then r²SCAN relaxed it for up to about eight steps at one k-point, with the channel's inner planes held, and lined up the two sides by the potentials at their atoms. The insulator's edges are medians over 6 cells of the glass alone, which PET-MAD quenched and r²SCAN relaxed. They are from PBE0 with 1/ε∞ of exact exchange, in one snapshot of PET-MAD's zero-point and 300 K vibrations. The channel's edges are HSE06's at r²SCAN's lattice, with the valence edge raised as spin–orbit coupling raises r²SCAN's. The code is our DFT code, but for the channel's lattice and spin–orbit shift and the glass's ε∞, which are VASP's. VASP is version 6.6.1, in our patched build r9 for the channel, and our patched build r10 for the permittivity. Stacks and cells of the glass are tested by their structures, with limits of our own, and those that fail are left out of the means. A stack fails if no chain of bonds leads through its insulator, if it holds a molecule of N₂, or if it partly crystallised. A cell of the glass fails for either of the last two reasons, and also counts as partly crystallised if neighbouring cations' bond-order vectors q₆ overlap by over 0.5 on average. One with a bond between two anions is also run in r²SCAN on 2×2×2 k-points, and fails unless it has a gap of at least 0.5 eV there. Any that fail several tests are counted under only one. The method's own check against measurements was made without these tests. PET-MAD gives forces in two ways, as the gradient of its energy and by a quicker direct prediction, which needn't agree with it. The glass alone was quenched with the gradient. The stacks, and the glasses in the method's own check against measurements, were quenched with the direct forces. On average, the middles of the stacks' films are 101% as dense as the glass. The optical permittivity is from r²SCAN in VASP.", "check_against_measurements": {"summary": "This method failed its check, against internal photoemission from one group on 12 channels and photoemission from seven groups on silicon. Between channels, a change in the insulator's conduction edge over the channel's valence edge was 0.68 eV off (root mean square), where 0.5 was allowed and predicting no change gives 0.70. A change of insulator was 0.69 eV off for electrons, against 0.64, and 0.87 for holes, against 0.92. Without silica, both were about twice as far off as predicting no change. Against internal photoemission, the conduction edges of insulators other than silica lay 0.5 eV too low on silicon, on average, and 0.5 eV too high on germanium. Barriers for holes were 0.7 eV too high on average, and Al₂O₃'s and HfO₂'s on silicon 0.9 to 2.3 eV too high. Nine of the alloy channels weren't compared, SiGe among them. The channel's gap, which the barrier for electrons subtracts, is unchecked, as are the density, the permittivity and the bonds.", "properties": {}}, "caveats": ["The potential feels no long-range field, and it sets where the ions near the interface end up, and so the interface's dipole. Melting eight pairs again in r²SCAN moved their mean barriers by up to 0.7 eV, and the standard errors leave that out.", "A stack has a gap if r²SCAN gives it over 0.3 eV at its one k-point. The others are averaged in, and the mean is unsound if they are the majority.", "By our own rule, a cell is partly crystallised if its cations' strongest Bragg peak is over half a perfect crystal's. Glassy ones have 0.15 to 0.4 of it, and some lie between.", "The hybrid's gaps of these glasses can miss those of real films by about 2 eV either way. Silica's is 9.9 eV against a measured 8.9 (Afanas'ev and Stesmans, 2000)."], "why_null": "On silicon, melts by this potential put the conduction edges of Al₂O₃, AlN and ZrO₂ 0.9 to 1.7 eV below those from internal photoemission, so such melts' barriers are left null where the cations are mostly Al or mostly Zr.", "against_photoemission": "This very pair wasn't compared. In the check's Al₂O₃ on Si, the insulator's conduction edge over the channel's valence edge is 1.37 eV below the median of 4 series of measurements (whose values span 0.6 eV), and the barrier for holes is 1.87 eV above the median of 6 series of measurements (whose values span 1.0 eV). This design may miss by another amount.", "percent_of_stacks_with_a_gap": 100.0, "channel_gap_ev": 1.117, "values": {"electron_barrier_ev": null, "hole_barrier_ev": null, "insulator_gap_ev": 7.847, "density_g_cm3": 2.523, "optical_permittivity": 2.377}, "standard_errors_of_sampling": {"electron_barrier_ev": null, "hole_barrier_ev": null, "insulator_gap_ev": 0.149, "density_g_cm3": 0.023, "optical_permittivity": 0.01}, "standard_deviation_between_stacks_ev": 0.57, "with_the_glass_edges_from": {"r2scan": {"electron_barrier_ev": null, "hole_barrier_ev": null}, "hse06": {"electron_barrier_ev": null, "hole_barrier_ev": null}, "dielectric_dependent_pbe0_at_rest": {"electron_barrier_ev": null, "hole_barrier_ev": null}}, "tests_of_the_structures": {"stacks": {"calculated": 10, "passed": 10}, "cells_of_the_glass": {"calculated": 6, "passed": 6}}, "definitions": "The barrier for holes is the channel's valence edge less the insulator's, and that for electrons is the insulator's conduction edge less the channel's. By our own rule, the glass's valence edge passes over one filled level for every 20 anions, which in oxides usually puts it 0.2 to 0.7 eV under the highest, and with nitrogen can put it further. Its conduction edge passes over up to as many empty levels that are spread over fewer than ten atoms.", "run_times": ["r²SCAN and HSE06 on the channel's crystal in our DFT code (8 atoms): 26 s on 16 vCPUs (Intel Xeon).", "melt and quench of the insulator on the channel with PET-MAD, 10 runs (239 atoms): 559 to 1,452 s each on 16 vCPUs (AMD EPYC, Intel Xeon).", "r²SCAN relaxation of the stack in our DFT code, 10 runs (239 atoms): 75 to 259 s each on 16 vCPUs (AMD EPYC, Intel Xeon).", "melt, quench and vibrations of the glass with PET-MAD, on its energy's gradient, 6 runs (122 atoms): 3,114 to 6,176 s each on 4 vCPUs (AMD EPYC, Intel Xeon).", "r²SCAN relaxation of the glass in our DFT code, 6 runs (122 atoms): 150 to 490 s each on 16 vCPUs (AMD EPYC, Intel Xeon).", "levels of the glass in our DFT code, once with HSE06 and twice with dielectric-dependent PBE0, 6 runs (122 atoms): 171 to 415 s each on 16 vCPUs (AMD EPYC, Intel Xeon)."]}